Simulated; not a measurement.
{"material": "amorphous SiO₂/largely crystalline HfO₂ with an oxide layer of Nb, at 3.6×10¹⁴ cations/cm²", "family": "thinner and thicker dipole layers between amorphous silica and largely crystalline hafnia", "design": {"dopant": "Nb", "codopant": null, "share": 50, "cations": 4}, "added_cations_1e14_per_cm2": {"Nb": 3.63}, "method": "Learned potentials made this structure. NEP89 quenched the two films, and PET-MAD relaxed them, and then, with every mass set to 25 u, melted the middle of the stack at 5000 K, held it at 3200 K for 4.5 ps, cooled it to 1400 K in 9 ps and then to 100 K, and relaxed it. r²SCAN at 500 eV (PAW, Γ point, dipole correction) then relaxed it for up to 12 steps, towards 0.12 eV/Å. Atoms tagged 0 stayed where the potentials put them, and those tagged 2 moved as one body. The undoped stacks' and crystalline oxides' values were calculated beforehand in the DFT code, with the same PAW files. A threshold shift is the vacuum step of a blank, which is the same stack with a layer of HfO₂, less this stack's. The blank's layer has as many cations as this one. What HSE06 adds to the blank is taken from a blank with eight. No cell was tested for whether bonds still join the silica to the hafnia.", "check_against_measurements": "At this dose the method failed its check. With La, Al and Y, mean shifts from the blank were 0.165 V off, where predicting no shift gives 0.166, though the three came out in the measured order. From the stack with no layer, which wasn't the check's zero, they were 0.05 V off. The measured values were interpolated or scaled from other doses, and the other elements and quantities are unchecked at this one. No measured shift was compared for Nb.", "limits": "There is no silicon channel, gate metal or fixed charge, and the layer was put at the interface by hand. The potentials have no explicit long-range electrostatics. PET-MAD's energies favour large dipoles more than r²SCAN's do, so it probably exaggerates differences between layers. The slab's free faces can set its gap. The melt's height is fixed by an assumed volume for each oxide, which the added thickness mostly repeats.", "note": "This is one small glass. Its step scatters from glass to glass by 0.6 to 1.2 V, depending on the layer, so only the mean of many is a prediction. A state's shares are as the DFT code divides it among the atoms, and another division would give other shares.", "zero_of_the_shifts": "The blank only adds HfO₂ to HfO₂, which should shift nothing, yet its vacuum step lies 0.21 ± 0.05 V from that of the stack with no layer, for an unknown cause. So the zero of these shifts is unsure by about that much, and those from the blank were mostly more negative than the measured ones.", "threshold_shift_of_all_cells_V": {"mean": -0.245, "standard_error": 0.067, "cells": 128, "mean_from_the_stack_with_no_layer": -0.032}, "r2SCAN": {"vacuum_step_hafnia_less_silica_eV": -1.353, "slab_gap_eV": 3.134, "highest_filled_state_shares": {"O": 0.94, "Si": 0.02, "Hf": 0.02, "Nb": 0.01}, "lowest_empty_state_shares": {"O": 0.33, "Si": 0.01, "Hf": 0.05, "Nb": 0.61}, "threshold_shift_V": 0.353, "largest_force_left_eV_per_angstrom": 1.344, "dopants": {"Nb": {"effective_coordination_number": 4.83, "oxygen_bond_angstrom": 1.936, "share_of_its_oxygens_on_Si": 0.22, "share_of_its_oxygens_on_Hf": 0.72}}, "Si_O_Si_bridges": 43, "oxygens_on_one_Si": 10, "O_O_bonds": 0}, "structure_from_the_learned_potentials": {"cell_angstrom": [10.5, 10.5, 28.0], "elements": "O O Si O O O O Si Si O O Si O O O Si O O Si Si Si O O Si O O O Si O O Si Si O O O O O Si Si O O O Si Si O O Si O O Si O O O O O O O O O Si O Si Si O O O O Si Si O O Si O Hf O Hf O Hf Hf O O Hf Hf O O O O Hf O O O O O O O Hf O Hf O Hf O Hf O O Hf O O Hf O O O Hf O Hf O O O O O Hf O O O Hf O O O O Hf Hf O Hf Hf Hf O O O Hf O O O O O Hf O O Nb O O O O O O O Nb O Nb Nb", "tags": "01110100010100111001001000001100110001001010111011101010000110101111011111221112112122221122211211111212211122222222111112111212122112122221122211111111111111", "positions_angstrom": [[2.293, 9.936, 7.13], [8.012, 0.438, 9.686], [4.51, 10.404, 11.716], [2.988, 5.409, 10.789], [10.026, 10.475, 7.336], [9.674, 6.965, 12.219], [7.614, 9.796, 6.027], [3.198, 8.731, 6.536], [0.568, 2.601, 8.604], [10.132, 2.544, 15.868], [9.346, 1.275, 5.239], [2.677, 2.146, 11.566], [1.461, 1.271, 8.611], [9.196, 4.045, 5.37], [3.89, 1.322, 12.282], [6.599, 5.976, 9.717], [5.129, 9.741, 13.018], [6.15, 9.936, 8.182], [1.002, 10.329, 8.03], [7.872, 3.984, 11.233], [3.392, 6.002, 7.412], [3.493, 7.612, 7.689], [9.301, 4.702, 10.985], [0.441, 7.893, 5.736], [5.853, 1.203, 6.221], [0.282, 7.858, 7.377], [1.754, 5.787, 7.479], [6.083, 5.442, 6.678], [7.974, 6.789, 10.107], [5.616, 0.252, 10.627], [0.398, 6.431, 8.188], [9.341, 2.633, 6.159], [6.898, 4.399, 10.01], [3.411, 2.878, 10.31], [2.081, 8.043, 5.464], [0.166, 2.857, 7.062], [4.703, 9.292, 6.054], [2.904, 4.255, 9.643], [6.062, 10.117, 6.566], [10.09, 9.16, 5.155], [4.555, 4.502, 12.784], [6.029, 2.026, 8.682], [4.238, 5.765, 11.804], [9.2, 10.286, 5.93], [1.03, 9.502, 9.471], [1.375, 3.888, 9.186], [1.732, 9.955, 10.866], [9.614, 5.577, 7.592], [9.532, 0.451, 11.849], [0.752, 1.371, 15.526], [9.871, 2.238, 9.654], [6.267, 6.156, 8.121], [3.809, 6.954, 12.854], [4.55, 5.86, 6.211], [1.585, 1.067, 11.111], [10.116, 6.56, 5.224], [7.469, 5.895, 5.905], [5.995, 3.833, 6.682], [8.076, 2.392, 7.139], [6.445, 0.56, 9.313], [3.314, 9.599, 10.947], [9.087, 5.544, 6.015], [8.937, 1.349, 10.644], [3.85, 4.76, 8.382], [1.01, 9.335, 12.181], [9.642, 9.137, 13.963], [5.408, 6.334, 10.785], [10.383, 10.194, 13.012], [6.465, 2.39, 7.164], [7.972, 2.405, 11.403], [0.168, 6.603, 9.761], [9.409, 6.317, 10.782], [6.756, 3.526, 15.495], [7.883, 0.472, 18.679], [4.627, 0.577, 20.836], [8.119, 1.839, 22.415], [9.792, 4.692, 19.206], [1.311, 6.356, 18.628], [9.999, 7.164, 14.161], [6.365, 2.99, 22.844], [6.295, 9.847, 19.274], [4.554, 0.291, 18.58], [9.865, 4.425, 21.312], [0.61, 0.194, 16.735], [4.626, 5.827, 20.83], [9.872, 0.549, 22.789], [1.116, 0.583, 20.831], [4.621, 7.087, 22.412], [6.517, 9.613, 15.137], [6.544, 4.642, 19.21], [9.875, 8.24, 22.842], [8.123, 8.555, 21.029], [4.624, 8.554, 21.023], [3.176, 7.095, 18.7], [1.163, 7.8, 17.257], [4.62, 1.839, 22.415], [6.122, 1.602, 18.137], [4.651, 5.87, 18.702], [3.187, 4.485, 15.475], [3.628, 3.25, 14.07], [1.4, 6.973, 14.6], [1.117, 1.84, 22.414], [8.929, 7.598, 16.012], [1.116, 3.307, 21.022], [1.118, 7.09, 22.409], [8.497, 2.365, 18.064], [2.173, 2.135, 15.678], [6.626, 3.411, 17.498], [6.376, 0.549, 22.786], [4.619, 3.301, 21.02], [2.869, 5.797, 22.774], [9.872, 9.677, 21.315], [8.115, 5.833, 20.832], [2.868, 4.42, 21.31], [8.117, 3.306, 21.024], [1.111, 5.83, 20.829], [2.799, 9.897, 19.213], [9.719, 7.342, 18.78], [6.88, 6.533, 14.805], [6.856, 8.013, 16.221], [4.532, 10.045, 16.785], [2.869, 8.237, 22.84], [3.154, 1.758, 18.241], [2.714, 3.558, 17.245], [2.809, 4.647, 19.102], [6.37, 5.798, 22.788], [6.454, 6.96, 18.004], [6.369, 8.239, 22.845], [9.999, 8.79, 17.31], [6.375, 9.673, 21.318], [8.127, 0.582, 20.833], [1.338, 0.688, 18.695], [8.199, 6.042, 18.784], [6.368, 4.424, 21.314], [0.986, 4.88, 17.177], [9.867, 2.991, 22.842], [2.869, 0.548, 22.782], [8.121, 7.087, 22.416], [2.868, 2.989, 22.84], [8.008, 9.542, 17.324], [9.944, 10.165, 19.051], [1.122, 8.557, 21.018], [9.866, 5.799, 22.784], [2.872, 9.673, 21.315], [2.153, 3.097, 12.746], [8.3, 4.805, 17.147], [3.236, 7.473, 14.584], [4.726, 4.208, 17.488], [0.527, 0.789, 14.046], [0.769, 2.575, 18.313], [3.119, 9.312, 14.577], [4.773, 1.682, 14.803], [9.339, 5.215, 14.524], [7.276, 4.548, 12.641], [9.938, 3.627, 17.432], [4.599, 7.331, 15.806], [7.548, 4.875, 14.453], [4.826, 10.344, 14.895]]}, "structure_after_r2SCAN": {"cell_angstrom": [10.5, 10.5, 28.0], "elements": "O O Si O O O O Si Si O O Si O O O Si O O Si Si Si O O Si O O O Si O O Si Si O O O O O Si Si O O O Si Si O O Si O O Si O O O O O O O O O Si O Si Si O O O O Si Si O O Si O Hf O Hf O Hf Hf O O Hf Hf O O O O Hf O O O O O O O Hf O Hf O Hf O Hf O O Hf O O Hf O O O Hf O Hf O O O O O Hf O O O Hf O O O O Hf Hf O Hf Hf Hf O O O Hf O O O O O Hf O O Nb O O O O O O O Nb O Nb Nb", "tags": "01110100010100111001001000001100110001001010111011101010000110101111011111221112112122221122211211111212211122222222111112111212122112122221122211111111111111", "positions_angstrom": [[2.293, 9.936, 7.13], [7.976, 0.512, 9.726], [4.441, 10.154, 11.512], [3.025, 5.429, 10.719], [10.026, 10.475, 7.336], [9.674, 7.142, 12.298], [7.614, 9.796, 6.027], [3.198, 8.731, 6.536], [0.568, 2.601, 8.604], [9.937, 3.045, 15.284], [9.346, 1.275, 5.239], [2.822, 2.072, 11.542], [1.461, 1.271, 8.611], [9.196, 4.045, 5.37], [3.898, 1.045, 12.257], [6.702, 6.063, 9.685], [5.05, 9.478, 12.791], [6.15, 9.936, 8.182], [1.002, 10.329, 8.03], [7.998, 4.125, 11.242], [3.392, 6.002, 7.412], [3.493, 7.612, 7.689], [9.431, 4.836, 11.012], [0.441, 7.893, 5.736], [5.853, 1.203, 6.221], [0.282, 7.858, 7.377], [1.754, 5.787, 7.479], [6.083, 5.442, 6.678], [8.053, 6.891, 10.111], [5.525, 0.177, 10.51], [0.398, 6.431, 8.188], [9.341, 2.633, 6.159], [7.022, 4.498, 10.002], [3.518, 2.827, 10.271], [2.081, 8.043, 5.464], [0.166, 2.857, 7.062], [4.703, 9.292, 6.054], [2.947, 4.211, 9.641], [6.062, 10.117, 6.566], [10.09, 9.16, 5.155], [4.76, 4.608, 12.518], [6.029, 2.026, 8.682], [4.315, 5.872, 11.626], [9.2, 10.286, 5.93], [0.902, 9.524, 9.467], [1.417, 3.85, 9.203], [1.654, 9.956, 10.832], [9.614, 5.577, 7.592], [9.469, 0.473, 11.823], [0.684, 1.992, 15.094], [9.868, 2.271, 9.658], [6.267, 6.156, 8.121], [3.922, 7.006, 12.737], [4.55, 5.86, 6.211], [1.65, 1.076, 11.074], [10.116, 6.56, 5.224], [7.469, 5.895, 5.905], [5.995, 3.833, 6.682], [8.076, 2.392, 7.139], [6.438, 0.569, 9.288], [3.195, 9.442, 10.766], [9.087, 5.544, 6.015], [8.906, 1.435, 10.658], [3.85, 4.76, 8.382], [0.954, 9.43, 12.201], [9.746, 9.478, 14.179], [5.453, 6.486, 10.639], [10.402, 10.398, 13.007], [6.465, 2.39, 7.164], [8.035, 2.543, 11.46], [0.216, 6.683, 9.765], [9.481, 6.463, 10.843], [6.008, 4.437, 15.074], [7.718, 1.28, 18.087], [4.429, 1.417, 20.228], [7.921, 2.679, 21.807], [9.623, 5.534, 18.478], [0.984, 7.03, 18.025], [10.094, 7.445, 14.249], [6.167, 3.83, 22.236], [6.152, 10.617, 18.688], [4.399, 0.924, 17.985], [9.667, 5.264, 20.704], [0.551, 0.83, 16.286], [4.429, 6.667, 20.222], [9.674, 1.388, 22.181], [0.918, 1.422, 20.223], [4.423, 7.926, 21.804], [6.419, 10.237, 14.552], [6.371, 5.499, 18.627], [9.677, 9.08, 22.234], [7.925, 9.395, 20.42], [4.426, 9.394, 20.415], [2.8, 7.85, 18.001], [0.636, 8.188, 16.308], [4.422, 2.679, 21.807], [5.902, 2.297, 17.574], [4.452, 6.817, 17.98], [3.142, 5.243, 15.062], [3.742, 3.689, 13.982], [1.479, 7.094, 14.053], [0.919, 2.68, 21.805], [8.43, 7.987, 16.128], [0.918, 4.146, 20.414], [0.92, 7.93, 21.8], [8.285, 3.142, 17.431], [2.022, 2.878, 15.255], [6.294, 4.162, 17.091], [6.178, 1.389, 22.178], [4.421, 4.141, 20.412], [2.671, 6.637, 22.166], [9.674, 10.516, 20.707], [7.917, 6.672, 20.223], [2.67, 5.26, 20.701], [7.919, 4.145, 20.416], [0.913, 6.67, 20.22], [2.602, 10.64, 18.606], [9.681, 8.202, 18.387], [6.732, 7.291, 14.313], [6.522, 8.758, 15.902], [4.691, 10.289, 16.347], [2.671, 9.077, 22.232], [3.001, 2.457, 17.711], [2.469, 4.28, 16.871], [2.424, 5.439, 18.563], [6.172, 6.637, 22.18], [6.261, 7.908, 17.786], [6.171, 9.079, 22.237], [9.756, 9.532, 16.759], [6.177, 10.512, 20.709], [7.929, 1.422, 20.225], [1.155, 1.503, 18.161], [8.071, 6.92, 18.127], [6.17, 5.264, 20.706], [0.768, 5.546, 16.503], [9.669, 3.831, 22.234], [2.671, 1.388, 22.174], [7.923, 7.927, 21.808], [2.67, 3.828, 22.232], [7.859, 10.384, 16.684], [9.742, 10.949, 18.468], [0.924, 9.396, 20.41], [9.668, 6.638, 22.176], [2.674, 10.512, 20.707], [2.406, 3.141, 12.632], [7.891, 5.449, 16.566], [3.273, 7.448, 14.431], [4.425, 4.922, 17.199], [0.583, 1.173, 13.722], [0.559, 3.34, 17.633], [3.14, 9.313, 14.414], [4.59, 2.016, 14.656], [9.212, 5.626, 14.715], [7.425, 4.834, 12.58], [9.687, 4.399, 16.632], [4.576, 7.532, 15.927], [7.292, 5.585, 14.307], [4.642, 10.656, 14.389]]}, "run_times": ["melt and quench of 2 cells with the learned potential PET-MAD, 64 runs (158 atoms): 1,985 to 5,702 s each on 4 vCPUs (AMD EPYC, Intel Xeon).", "r²SCAN relaxation, 128 runs (158 atoms): 85 to 743 s each on 16 vCPUs (AMD EPYC, Intel Xeon).", "HSE06 single point, 4 runs (158 atoms): 402 to 542 s each on 16 vCPUs (AMD EPYC)."]}